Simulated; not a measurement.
{"formula": "AgAuAl2O4", "space_group": "P-6m2", "property": "lattice thermal conductivity", "of": {"temperature_K": 300}, "method": {"name": "the phonons' Boltzmann equation with three-phonon, four-phonon and isotope scattering, and wave-like tunnelling between branches, on forces from r²SCAN", "program": "The DFT code, phono3py 4.13 and FourPhonon 1.3, with our own scripts for the force constants", "known_error": "In our test of r²SCAN near 300 K on 44 crystals that are bonded in three dimensions, it lay typically 13% above single crystals' measured values and 50% above polycrystals', and one in ten was off by a factor of 2."}, "notes": ["Ag and Au are ordered here on sites with like surroundings, over which a real sample may mix them at random. The conductivity is the ordered model's. Scattering by disorder is left out, so the disordered alloy's may be several times lower, above all where it mixes unlike masses.", "The conductivity is a mean over directions, for the perfect lattice as it is at 0 K, whether or not that survives to this temperature.", "The force constants were fitted to the forces in 108 randomly displaced supercells, with Born charges found by perturbation theory with r²SCAN.", "The strongest bonds set the cubic forces' share, which says little of a loosely held atom.", "The carriers' medians are weighted by the heat that each mode carries, and that of the free path needn't be the product of the other two. These medians follow whichever modes still carry the heat, so more scattering can raise them.", "Branches are counted from the lowest at each wavevector.", "The phonons' mesh has 1,445 wavevectors, and a listed mode's share of the heat is that of all its equivalent wavevectors together. The modes nearest Γ also stand for the longer waves that the mesh misses, so their shares, and those of the lowest frequencies, depend on the mesh.", "Tunnelling between branches is in the conductivity, and is left out of the shares of the heat and of the medians.", "The grains' walls are taken to scatter every phonon. The values by axis within one grain include tunnelling.", "Wavevectors q are in the reciprocal axes of the conventional cell.", "The values leave out spin–orbit coupling.", "The remaining notes are on the crystal's structure and ground state.", "r²SCAN puts Cu's and Ag's filled d levels too high, so such a compound's gap is typically 0.8 to 1.5 eV too narrow, and can close."], "caution": "Some of these results are doubtful; see the notes after them.", "structure": {"cell": {"a": 2.89, "c": 12.245}, "sites": [["Ag", "1a", 0, 0, 0], ["Au", "1d", "1/3", "2/3", 0.5], ["Al", "2i", "2/3", "1/3", 0.2501], ["O", "2g", 0, 0, 0.1723], ["O", "2h", "1/3", "2/3", 0.3273]], "relaxed_in": "r²SCAN", "starting_structure": "a calculated one from the Open Quantum Materials Database"}, "values": {"conductivity_W_per_m_K": 37, "conductivity_by_axis_W_per_m_K": {"a": 43, "b": 43, "c": 24}, "isotopically_pure_conductivity_W_per_m_K": 37, "conductivity_in_100_nm_grains_W_per_m_K": 23, "conductivity_by_axis_within_one_100_nm_grain_W_per_m_K": {"a": 30, "b": 30, "c": 10}, "frequency_below_which_heat_is_carried_in_100_nm_grains_cm-1": {"50%": 162, "90%": 392}, "percent_of_heat_by_the_lowest_three_branches_in_100_nm_grains": 22, "lattice_thermal_diffusivity_mm2_per_s": 13, "isochoric_heat_capacity_MJ_per_m3_K": 2.75, "heat_carriers": {"median_free_path_nm": 43, "median_speed_km_per_s": 4.1, "median_lifetime_ps": 14, "percent_of_heat_capacity_that_carries_half_the_heat": 6.7}, "frequency_below_which_heat_is_carried_cm-1": {"50%": 117, "90%": 370}, "percent_of_heat_by_frequency_cm-1": {"0 to 50": 13, "50 to 100": 26, "100 to 150": 21, "150 to 200": 8, "200 to 250": 7, "250 to 300": 7, "300 to 350": 5, "350 to 400": 6, "400 to 450": 3, "over 450": 3}, "percent_of_heat_by_branch": {"1": 10, "2": 10, "3": 10, "4": 7, "5": 12, "6": 5, "7 to 24": 47}, "modes_that_carry_the_most_heat": [{"branch": 5, "at": "q = (1/17, 0, 2/5)", "equivalent_wavevectors": 12, "frequency_cm-1": 84, "speed_km_per_s": 5.8, "lifetime_ps": 49, "percent_of_heat": 2.2}, {"branch": 3, "at": "q = (0, 0, 1/5)", "equivalent_wavevectors": 2, "frequency_cm-1": 44, "speed_km_per_s": 7.9, "lifetime_ps": 120, "percent_of_heat": 1.8}, {"branch": 2, "at": "q = (1/17, 1/17, 1/5)", "equivalent_wavevectors": 12, "frequency_cm-1": 46, "speed_km_per_s": 5.2, "lifetime_ps": 46, "percent_of_heat": 1.7}, {"branch": 1, "at": "q = (1/17, 0, 0)", "equivalent_wavevectors": 6, "frequency_cm-1": 14, "speed_km_per_s": 2.1, "lifetime_ps": 360, "percent_of_heat": 1.7}, {"branch": 2, "at": "q = (2/17, 0, 1/5)", "equivalent_wavevectors": 12, "frequency_cm-1": 49, "speed_km_per_s": 5.0, "lifetime_ps": 41, "percent_of_heat": 1.3}, {"branch": 3, "at": "q = (1/17, 0, 1/5)", "equivalent_wavevectors": 12, "frequency_cm-1": 50, "speed_km_per_s": 4.8, "lifetime_ps": 33, "percent_of_heat": 1.3}, {"branch": 7, "at": "q = (1/17, 0, 1/5)", "equivalent_wavevectors": 12, "frequency_cm-1": 105, "speed_km_per_s": 7.4, "lifetime_ps": 20, "percent_of_heat": 1.3}, {"branch": 2, "at": "q = (1/17, 0, 1/5)", "equivalent_wavevectors": 12, "frequency_cm-1": 39, "speed_km_per_s": 4.0, "lifetime_ps": 44, "percent_of_heat": 1.2}], "heat_capacity_weighted_anharmonic_linewidth_percent_of_frequency": 0.85, "cubic_forces_at_classical_thermal_displacements_percent_of_harmonic": 14, "four_phonon_percent_of_heat_carrying_phonons_scattering": 10, "tunnelling_percent_of_conductivity": 1}, "ground_state": {"method": "r²SCAN", "program": "dft", "energy_above_hull_meV_per_atom": 11, "magnetic_order": "none"}, "notes_on_the_results": {"notes": ["The conductivity would be 21% higher without four-phonon scattering, and 5% lower in the relaxation-time approximation. The rise without four-phonon scattering is more than those collisions' share suggests, partly since it rests on modes with little other scattering, which are sampled coarsely.", "Our own correction for the longest sound waves, which phono3py's mesh samples poorly, gives 4% of the conductivity.", "By the fitted force constants, the lowest optical mode at Γ is 58 cm⁻¹, moving the atoms mostly perpendicular to c, with 66% of its kinetic energy on Ag and 34% on Au; and the lowest mode of the waves that double the cell, at A, is 17 cm⁻¹, moving the atoms mostly perpendicular to c, with 68% of its kinetic energy on Au, 17% on O and 15% on Al. Under 40 cm⁻¹ the fit can be off by tens of cm⁻¹, and can hide a weak instability. A mode can be low because its atoms are heavy, so these shares needn't show which atom is held most loosely.", "A separate calculation of its harmonic spectrum, by frozen waves, found no imaginary mode at its own wavevectors."]}, "run_times": {"this_property": ["Drawing of randomly displaced supercells: 1 s on 4 vCPUs (AMD EPYC).", "r²SCAN single point, 56 runs: from 6 s to 18 s (both of those: 40 atoms, 24 k-points) on 16 vCPUs, summing to 10 min.", "r²SCAN single point, 56 runs: from 13 s (24 atoms, 32 k-points) to 27 s (32 atoms, 24 k-points) on 4 vCPUs (AMD EPYC), summing to 17 min.", "r²SCAN DFPT permittivity and Born charges with their ground state (8 atoms, 243 k-points, further k-points of its own for the field's response): 22 s on 4 vCPUs (AMD EPYC).", "phono3py and FourPhonon, phonon Boltzmann transport with three-phonon scattering and randomly sampled four-phonon processes, after a fit of force constants to given forces (8 atoms, 1,445 three-phonon q-points): 5.7 min on 16 vCPUs (AMD EPYC).", "Together these used 5.4 vCPU-hours."]}}